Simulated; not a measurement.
{"formula": "K4AsH", "space_group": "C2/c", "property": "refractive index and optical absorption", "method": {"name": "r²SCAN+rVV10 by independent particles, moved to HSE06's gap, without excitons, local fields, phonons or spin–orbit coupling", "program": "dft", "known_error": "In our tests on 54 crystals with direct gaps over 1.2 eV, it missed the refractive index measured below the gap by 3% on average, while Abbe numbers were about a quarter too high, and absorption near the edge was often only half the measured."}, "notes": ["The onsets share the error of HSE06's gap. In our tests on 150 semiconductors to which it gave 1 to 4 eV, HSE06 missed the measured gap by 0.3 eV on average, and was up to about 1 eV too narrow in ionic ones.", "Coordinates of k are in the reciprocal axes of the conventional cell."], "caution": "The crystal's structure or ground state is in some doubt; see the notes after the results.", "values": {"refractive_index_at_long_wavelengths": 2.37, "electronic_permittivity": 5.63, "refractive_index_at_589_nm": 2.18, "refractive_index_at_589_nm_by_polarisation": {"at 13° from a": 2.26, "along b": 1.93, "at 51° from c": 2.36}, "birefringence_at_long_wavelengths": 0.216, "birefringence_at_589_nm": 0.428, "abbe_number": null, "onset_of_direct_absorption_at_1_per_μm_eV": 1.21, "onset_above_band_gap_eV": 0.1, "onset_of_direct_absorption_at_10_per_μm_eV": 1.42, "direct_absorption_at_589_nm_per_μm": 22, "efficiency_of_an_ideal_solar_cell_0.5_μm_thick_by_direct_absorption_percent": 29.4}, "structure": {"cell": {"a": 9.723, "b": 15.889, "c": 7.119, "beta": 127.9}, "sites": [["K", "8f", 0.137, 0.2043, 0.1203], ["K", "8f", 0.233, 0.4712, 0.2672], ["As", "4e", 0, 0.6323, 0.25], ["H", "4e", 0, 0.0761, 0.25]], "relaxed_in": "r²SCAN+rVV10", "starting_structure": "a calculated one from the Alexandria database"}, "ground_state": {"method": "r²SCAN+rVV10", "program": "dft", "energy_above_hull_meV_per_atom": 65, "magnetic_order": "none"}, "notes_on_the_results": {"notes": ["Every transition is moved up by 0.30 eV, which makes the least direct gap 1.20 eV, as in HSE06. The band gap in HSE06 is 1.11 eV, and without phonons nothing is absorbed between the two.", "The transition across r²SCAN+rVV10's least direct gap, at a point near k = (0.23, 0, 0.01), is weak: its Kane energy 2|p|²/m is 0.42 eV, as a mean over polarisations. The first transition at that point whose mean Kane energy is 1 eV or more lies 0.25 eV higher.", "Some polarisation reaches 1 per μm at 1.20 eV, and at 1.37 eV all of them do, a spread of 0.17 eV. The first polarisation lies along b and the last nearly perpendicular to the bc plane, 90° apart.", "Up to 8 eV, the mean ε₂, smoothed by 0.1 eV, has peaks of 6.5 at 1.6 eV, 4.7 at 2.6 eV and 3.7 at 4.2 eV.", "Light of 589 nm lies above the direct gap, so the index there is the real part of a complex one, which we haven't tested and which can change fast with the wavelength. The mean index doesn't rise from 656 nm to 486, where it is 2.31 and 2.30, so it has no Abbe number.", "Sunlight (AM1.5G) offers 44.0 mA/cm² above the band gap of 1.11 eV, of which a film 500 nm thick on a mirror, with no reflection at its front, absorbs 39.2 by direct transitions. With only the radiative loss of a perfect absorber with that gap, a film's efficiency would be 29.4%.", "The remaining notes are on the crystal's structure and ground state.", "At its size, the gap in r²SCAN+rVV10 is typically 20 to 40% too narrow, by our tests, and can be under half the real one."]}, "run_times": {"this_property": ["HSE06 single point with band energies (12 atoms, 45 k-points, bands at 8 k-points): 31 s on 32 vCPUs (Intel Xeon).", "r²SCAN+rVV10 single point with independent-particle optics (12 atoms, 75 k-points, 126 bands, k·p interpolation between the k-points): 57 s on 16 vCPUs (Intel Xeon).", "r²SCAN+rVV10 single point with independent-particle optics (12 atoms, 75 k-points, 1 k-point for the optics, 21 empty bands): 20 s on 16 vCPUs (Intel Xeon).", "Together these used 37 vCPU-minutes."]}}